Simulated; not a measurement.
{"formula": "Mn2HfSnO6", "space_group": "R3", "property": "Bader charges", "method": {"name": "r²SCAN+U (U = 1.7 eV on Mn), with Bader's analysis of the density", "program": "our DFT code", "known_error": "In our tests on over 100 crystals, our DFT code's and VASP's mean charges of an element differed by 0.01 e in the median, and by about 0.3 e at most, in perchlorates, where our DFT code's match a calculation with all the electrons."}, "notes": ["A Bader charge is not an oxidation state: in a salt it's usually smaller, and in an alloy it also counts how the atoms share the space.", "Our own script averages the atoms' charges, and gives any maximum of the density on a bond between two like atoms of a non-metal or metalloid to those atoms.", "The values leave out spin–orbit coupling.", "The remaining notes are on the crystal's structure and ground state.", "In our tests on oxides of divalent Mn or Ni, the gap in r²SCAN with a U was mostly too narrow, by up to 1.8 eV.", "r²SCAN+U can choose the wrong magnetic order, or give one to a crystal that really has none."], "structure": {"cell": {"a": 5.393, "c": 14.23}, "sites": [["Mn", "3a", 0, 0, 0], ["Mn", "3a", 0, 0, 0.4967], ["Hf", "3a", 0, 0, 0.2174], ["Sn", "3a", 0, 0, 0.7154], ["O", "9b", 0.0494, 0.6961, 0.2873], ["O", "9b", 0.0486, 0.3509, 0.7862]], "relaxed_in": "r²SCAN+U (U = 1.7 eV on Mn)", "starting_structure": "a calculated one from the Alexandria database"}, "values": {"mean_charges_e": {"Mn": 1.52, "Hf": 2.71, "Sn": 2.58, "O": -1.39}, "mean_basin_volumes_Å3": {"Mn": 10.5, "Hf": 10.0, "Sn": 9.9, "O": 13.1}}, "ground_state": {"method": "r²SCAN+U", "program": "our DFT code", "energy_above_hull_meV_per_atom": 21, "magnetic_order": "ferrimagnetic"}, "notes_on_the_results": {"notes": ["The remaining notes are on the crystal's structure and ground state.", "Its opposed Mn moments are equal, as in an antiferromagnet, and it counts as ferrimagnetic only because no symmetry relates their sites."]}, "run_times": {"this_property": ["Our DFT code, r²SCAN+U single point with Bader charges (10 atoms, 7×7×7 k-mesh, spin-polarised): 67 s on 4 vCPUs (AMD EPYC)."]}}